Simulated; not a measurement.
{"formula": "FeCo14Ir", "space_group": "Amm2", "property": "magnetic ground state among collinear orders", "method": {"name": "r²SCAN", "program": "dft", "known_error": "On metals of V to Ni other than oxides and halides in our tests, it told rightly whether a magnet has a net moment or is an antiferromagnet in 82 of 96, made strong magnets' net moments 14% too large on average, and gave moments to 13 of 22 that have no magnetic order. Its competing phases and elements may have used any of our builds. Put on one zero, their energies agreed within 0.13 meV per atom in nine of ten, but about one magnetic run in fifty ended in another state."}, "notes": ["The moments are spins alone, and a site's is that within a sphere whose radius is about 0.4 of its atom's shortest bond.", "A label such as Co1 counts that element's sites, in the structure's order.", "The values with spin–orbit coupling rest on a further run, with no atom moved and the spins started along c. All the others leave it out.", "Moments that are too large can reverse the polarisation's sign, as they do in iron.", "r²SCAN puts the magnetic metals Cr, Fe and Co too low in energy beside many of their compounds, so one that has been made can seem unstable, most of all where that element is among its competing phases.", "In our tests r²SCAN made most magnetic metals' net moments too large, a few by over half. A weak moment can be several times too large, and even a large one may not be real."], "caution": "Some of these results are doubtful; see the notes after them.", "values": {"magnetic_order": "ferromagnetic", "kind_of_order_is_decided_in_this_method": true, "net_moment_μB_per_formula_unit": 28.65, "magnetisation_T": 1.88, "site_moments_μB": {"Fe": 2.97, "Co1": 1.92, "Co2": 1.93, "Co3": 1.94, "Co4": 1.93, "Co5": 1.89, "Co6": 1.96, "Co7": 1.91, "Ir": 0.69}, "spin_polarisation_at_fermi_level_percent": -58, "with_spin_orbit": {"sizes_of_spin_moments_μB": {"Fe": 2.98, "Co": 1.93, "Ir": 0.71}, "net_spin_moment_μB_per_formula_unit": 28.75}, "without_it_on_the_same_k_points": {"sizes_of_spin_moments_μB": {"Fe": 2.99, "Co": 1.93, "Ir": 0.73}, "net_spin_moment_μB_per_formula_unit": 28.84}, "list_of_orders": [{"order": "parallel spins", "energy_meV_per_magnetic_atom": 0}, {"order": "Co opposed to Fe (spins opposed in none of the Co1–Co7 pairs at 2.44 Å, none of the Co6–Co7 pairs at 2.45 Å, none of the Co2–Co3 pairs at 2.47 Å, none of the Co4–Co5 pairs at 2.48 Å, all of the Co5–Fe pairs at 2.50 Å and all of the Co3–Fe pairs at 2.53 Å)", "energy_meV_per_magnetic_atom": 82}, {"order": "spins opposed in none of the Co1–Co7 pairs at 2.44 Å, none of the Co6–Co7 pairs at 2.45 Å, all of the Co2–Co3 pairs at 2.47 Å, none of the Co4–Co5 pairs at 2.48 Å, none of the Co5–Fe pairs at 2.50 Å and all of the Co3–Fe pairs at 2.53 Å", "energy_meV_per_magnetic_atom": 134}, {"order": "spins opposed in all of the Co1–Co7 pairs at 2.44 Å, none of the Co6–Co7 pairs at 2.45 Å, none of the Co2–Co3 pairs at 2.47 Å, none of the Co4–Co5 pairs at 2.48 Å, half of the Co5–Fe pairs at 2.50 Å and none of the Co3–Fe pairs at 2.53 Å", "energy_meV_per_magnetic_atom": 201}]}, "structure": {"cell": {"a": 8.162, "b": 5.018, "c": 8.667}, "sites": [["Fe", "2a", 0, 0, 0], ["Co", "2b", 0.5, 0, 0.1646], ["Co", "2b", 0.5, 0, 0.6662], ["Co", "4c", 0.2518, 0, 0.8289], ["Co", "4c", 0.2498, 0, 0.3281], ["Co", "4d", 0, 0.2492, 0.25], ["Co", "4e", 0.5, 0.2492, 0.914], ["Co", "8f", 0.2591, 0.2507, 0.0823], ["Ir", "2a", 0, 0, 0.5008]], "relaxed_in": "r²SCAN", "starting_structure": "a calculated one from the Alexandria database"}, "ground_state": {"method": "r²SCAN", "program": "dft", "energy_above_hull_meV_per_atom": 42}, "notes_on_the_results": {"notes": ["By their coarse meshes of k-points, the list's energies can be several meV off.", "The polarisation is averaged over about 0.1 eV, and is negative since it favours the minority spin.", "This is the lowest state found from 50 collinear starts. The list's distances and energies, per Fe or Co atom, are from rougher runs with fewer k-points, on the structure relaxed from parallel spins. With the two compared states relaxed and with the full k-points, the best other state lies 78 meV per Fe or Co atom higher. The list leaves out further states, from +142 up."]}}